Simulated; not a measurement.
{"formula": "CaIrSb", "space_group": "Pnma", "property": "Bader charges", "method": {"name": "r²SCAN, with Bader's analysis of the density", "program": "our DFT code", "known_error": "In our tests on over 100 crystals, our DFT code's and VASP's mean charges of an element differed by 0.01 e in the median, and by about 0.3 e at most, in perchlorates, where our DFT code's match a calculation with all the electrons."}, "notes": ["A Bader charge is not an oxidation state: in a salt it's usually smaller, and in an alloy it also counts how the atoms share the space.", "Our own script averages the atoms' charges, and gives any maximum of the density on a bond between two like atoms of a non-metal or metalloid to those atoms.", "Electrons between the atoms, as in an electride, count as an atom's unless the density has a maximum there.", "The values leave out spin–orbit coupling."], "structure": {"cell": {"a": 7.347, "b": 4.56, "c": 7.738}, "sites": [["Ca", "4c", 0.0137, 0.25, 0.1922], ["Ir", "4c", 0.304, 0.25, 0.9064], ["Sb", "4c", 0.1786, 0.25, 0.5848]], "relaxed_in": "r²SCAN", "starting_structure": "a calculated one, made by putting other elements into a structure from the Materials Project or the Crystallography Open Database and relaxing it with the learned potential PET-OMat"}, "values": {"mean_charges_e": {"Ca": 1.39, "Ir": -1.39, "Sb": 0.0}, "mean_basin_volumes_Å3": {"Ca": 13.3, "Ir": 27.5, "Sb": 24.0}}, "ground_state": {"method": "r²SCAN", "program": "our DFT code", "energy_above_hull_meV_per_atom": 20, "magnetic_order": "none"}, "run_times": {"this_property": ["Our DFT code, r²SCAN single point with Bader charges (12 atoms, 350 k-points): 15 s on 16 vCPUs (AMD EPYC)."]}}